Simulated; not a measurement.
{"formula": "Na3Ho3HfS8", "space_group": "R-3m", "property": "electric field gradients and quadrupole couplings", "method": {"name": "r²SCAN", "program": "our DFT code", "known_error": "In our tests on 74 crystals, 83 quadrupole couplings of various elements lay typically 10% from the measured ones, and within 25% four times in five, though small ones can be far off."}, "notes": ["The gradients are for atoms at rest. Vzz is the tensor's principal value of largest size. A coupling is the size of eQVzz/h, for the isotope's tabulated quadrupole moment Q (Stone, IAEA, INDC(NDS)-0833, 2021). A site's number counts its element's sites in the structure's order.", "Spin–orbit coupling is left out, which can move the gradients at and beside Hf. In our tests it moved some heavy elements' by next to nothing, and Bi's in Bi₂Se₃ by over half.", "Any hyperfine field from the 4f moments of Ho is left out.", "The remaining notes are on the crystal's structure and ground state.", "Ho is calculated as trivalent, with its 4f electrons held in the core, so their moment and levels are left out. Its PAW file is pslibrary's, regenerated with an added f projector that was set by agreement with VASP.", "The gap in r²SCAN is usually too narrow, but the 4f levels that are left out, above all Pr's and Tb's, can really lie inside a wide gap, and make the real one narrower still.", "The ground state's values with spin–orbit coupling are our DFT code's without it, plus the changes that VASP finds in r²SCAN, since our DFT code can't add it with our PAW files that hold 4f electrons in the core."], "values": {"sites": {"Na": {"Vzz_1e21_V_per_m2": -0.23, "asymmetry": 0.11, "Vzz_axis": "along c", "isotope": "23Na", "quadrupole_coupling_size_MHz": 0.591, "highest_NQR_line_MHz": 0.296}, "Ho": {"Vzz_1e21_V_per_m2": null}, "Hf": {"Vzz_1e21_V_per_m2": 1.64, "asymmetry": 0.0, "isotope": "177Hf", "quadrupole_coupling_size_MHz": 133, "highest_NQR_line_MHz": 28.6}, "S1": {"Vzz_1e21_V_per_m2": 0.7, "asymmetry": 0.0, "isotope": "33S", "quadrupole_coupling_size_MHz": 1.18, "highest_NQR_line_MHz": 0.59}, "S2": {"Vzz_1e21_V_per_m2": 1.29, "asymmetry": 0.23, "isotope": "33S", "quadrupole_coupling_size_MHz": 2.17, "highest_NQR_line_MHz": 1.09}}}, "structure": {"cell": {"a": 7.787, "c": 19.986}, "sites": [["Na", "9d", 0.5, 0, 0.5], ["Ho", "9e", 0.5, 0, 0], ["Hf", "3a", 0, 0, 0], ["S", "6c", 0, 0, 0.2576], ["S", "18h", 0.1579, 0.8421, 0.0724]], "relaxed_in": "r²SCAN", "starting_structure": "a calculated one from the Alexandria database"}, "ground_state": {"method": "r²SCAN", "program": "our DFT code", "energy_above_hull_meV_per_atom": 0, "magnetic_order_without_4f_moments": "none"}, "notes_on_the_results": {"notes": ["In 10²¹ V/m², Vzz comes out as +4.94 (asymmetry 0.02) at Ho. That isn't given as a value, since the 4f electrons are frozen as a round shell, which leaves out their own gradient.", "Among the atoms of Na, Vzz lies along 3 different directions."]}, "run_times": {"this_property": ["Our DFT code, r²SCAN single point with electric field gradients (15 atoms, 5×5×5 k-mesh): 28 s on 4 vCPUs (Intel Xeon)."]}}